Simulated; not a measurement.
{"formula": "SrPdGeSi2", "space_group": "I4mm", "property": "Bader charges", "method": {"name": "r²SCAN, with Bader's analysis of the density", "program": "our DFT code", "known_error": "In our tests on over 100 crystals, our DFT code's and VASP's mean charges of an element differed by 0.01 e in the median, and by about 0.3 e at most, in perchlorates, where our DFT code's match a calculation with all the electrons."}, "notes": ["A Bader charge is not an oxidation state: in a salt it's usually smaller, and in an alloy it also counts how the atoms share the space.", "Our own script averages the atoms' charges, and gives any maximum of the density on a bond between two like atoms of a non-metal or metalloid to those atoms.", "Electrons between the atoms, as in an electride, count as an atom's unless the density has a maximum there."], "structure": {"cell": {"a": 4.348, "c": 10.223}, "sites": [["Sr", "2a", 0, 0, 0], ["Pd", "2a", 0, 0, 0.3506], ["Ge", "2a", 0, 0, 0.6025], ["Si", "4b", 0, 0.5, 0.2453]], "relaxed_in": "r²SCAN", "starting_structure": "a calculated one from the Open Quantum Materials Database"}, "values": {"mean_charges_e": {"Sr": 1.39, "Pd": -1.09, "Ge": -0.51, "Si": 0.11}, "mean_basin_volumes_Å3": {"Sr": 17.9, "Pd": 22.1, "Ge": 21.4, "Si": 17.7}}, "ground_state": {"method": "r²SCAN", "program": "our DFT code", "energy_above_hull_meV_per_atom": 27, "magnetic_order": "none"}, "run_times": {"this_property": ["Our DFT code, r²SCAN single point with Bader charges (5 atoms, 972 k-points): 15 s on 4 vCPUs (AMD EPYC)."]}}